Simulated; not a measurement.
{"formula": "Ba4BiSbO", "space_group": "I4mm", "property": "dielectric response", "method": {"name": "r²SCAN perturbation theory for the field, and r²SCAN+rVV10 finite displacements for the vibrations, at 0 K", "program": "dft", "known_error": "In our tests against measurements, in r²SCAN, electronic permittivities of main-group and closed-shell compounds were typically 4% too high (65 crystals), and static ones from 20 to 40 were 16% off (20, mostly measured at room temperature)."}, "notes": ["In our tests on crystals that have gaps under 1.5 eV and no Pb or Bi, the electronic permittivity was up to 40% off.", "The indices and the reflectance, at normal incidence, hold well below the gap and above the vibrations, and the polarisability is by Clausius and Mossotti's relation. A single permittivity is a mean over directions, and the single index and the reflectance follow from the mean electronic permittivity. The principal indices are listed lowest first, and the birefringence is their spread.", "Tensors have x along a and y in the plane of a and b, and a Born tensor is that of the atom at its site's listed position, with a row for each direction of the field. An element's sites are numbered in the structure's order.", "The listed frequencies are harmonic, at Γ and transverse, with each degenerate set given once. Stability away from Γ wasn't calculated.", "The static permittivity is for a cell that keeps its shape, so it leaves out any part from a piezoelectric strain.", "The remaining notes are on the crystal's structure and ground state.", "The ground state's two gaps alone don't show whether spin–orbit coupling has inverted the bands.", "Without spin–orbit coupling, the gap in r²SCAN+rVV10 of a compound of Pb, Bi or Po can be far wider than the real one, as it is in PbTe and Bi₂Te₃.", "With spin–orbit coupling a gap in r²SCAN+rVV10 is usually too narrow, unless the bands are inverted, so it needn't be nearer the real one than the gap without."], "caution": "Some of these results are doubtful; see the notes after them.", "structure": {"cell": {"a": 5.237, "c": 18.701}, "sites": [["Ba", "2a", 0, 0, 0], ["Ba", "2a", 0, 0, 0.3462], ["Ba", "4b", 0, 0.5, 0.1625], ["Bi", "2a", 0, 0, 0.8028], ["Sb", "2a", 0, 0, 0.5291], ["O", "2a", 0, 0, 0.1426]], "relaxed_in": "r²SCAN+rVV10", "starting_structure": "a calculated one, made by putting other elements into a structure from the Materials Project or the Crystallography Open Database and relaxing it with the learned potential PET-OMat"}, "values": {"static_permittivity": 21.6, "electronic_permittivity": 8.36, "ionic_permittivity": 13.2, "refractive_index": 2.89, "principal_refractive_indices": [2.829, 2.923, 2.923], "birefringence": 0.093, "reflectance_below_the_gap": 0.236, "electronic_polarisability_Å3_per_formula_unit": 43.5, "static_permittivity_tensor": [[23.8, 0, 0], [0, 23.8, 0], [0, 0, 17.2]], "electronic_permittivity_tensor": [[8.54, 0, 0], [0, 8.54, 0], [0, 0, 8.01]], "born_charges_e": [{"site": "Ba1", "mean": 2.64, "tensor": [[2.59, 0, 0], [0, 2.59, 0], [0, 0, 2.75]]}, {"site": "Ba2", "mean": 2.44, "tensor": [[2.51, 0, 0], [0, 2.51, 0], [0, 0, 2.3]]}, {"site": "Ba3", "mean": 2.57, "tensor": [[2.76, 0, 0], [0, 2.6, 0], [0, 0, 2.35]]}, {"site": "Bi", "mean": -3.41, "tensor": [[-3.53, 0, 0], [0, -3.53, 0], [0, 0, -3.17]]}, {"site": "Sb", "mean": -3.61, "tensor": [[-3.5, 0, 0], [0, -3.5, 0], [0, 0, -3.81]]}, {"site": "O", "mean": -3.21, "tensor": [[-3.42, 0, 0], [0, -3.42, 0], [0, 0, -2.77]]}], "infrared_active_frequencies_cm-1": [48, 56, 70, 74, 81, 82, 108, 111, 114, 209, 229], "permittivity_that_each_adds": [0.24, 1.25, 3.32, 0.85, 0.6, 2.5, 0.72, 0.18, 0.84, 2.15, 0.59], "other_optical_frequencies_cm-1": [61], "highest_polar_longitudinal_frequency_cm-1": 257}, "ground_state": {"method": "r²SCAN+rVV10", "program": "dft", "energy_above_hull_meV_per_atom": 0, "magnetic_order": "none"}, "notes_on_the_results": {"notes": ["The least direct gap is only 0.89 eV in r²SCAN+rVV10, whose gaps are usually too narrow, and spin–orbit coupling is left out, so the electronic permittivity and the figures that follow from it may be far off.", "Of the 13.2 that the ions add to the mean permittivity, 3.32 comes from the vibration at 70 cm⁻¹ (kinetic energy 70% Ba and 25% Bi), 2.50 from that at 82 cm⁻¹ (68% Sb and 31% Ba) and 2.15 from that at 209 cm⁻¹ (94% O). The lowest vibration that adds 0.1 or more is at 48 cm⁻¹ (47% Ba, 40% Bi and 12% Sb), and adds 0.24. The polar vibrations' mean frequency, weighted by what each adds and taken over inverse squares, is 81 cm⁻¹.", "The lowest optical vibration's kinetic energy is 47% Ba, 40% Bi and 12% Sb, and the highest one's 91% O.", "Spin–orbit coupling may invert the bands, and these values, which leave it out, could then be far off."]}, "run_times": {"this_property": ["r²SCAN+rVV10 finite-difference Γ-point phonons with their ground state (7 atoms, 100 k-points): 6.9 min on 4 vCPUs (Intel Xeon Platinum 8259CL).", "r²SCAN DFPT permittivity and Born charges with their ground state (7 atoms, 100 k-points, 600-point k-mesh for the density and further k-points of its own for the field's response): 1.8 min on 4 vCPUs (Intel Xeon 6975P-C).", "Together these used 35 vCPU-minutes."]}}